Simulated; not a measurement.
{"formula": "ScHfS3", "space_group": "P-6c2", "property": "band gap", "method": {"name": "HSE06, without phonons or spin–orbit coupling", "program": "dft", "known_error": "In our tests HSE06 closed several narrow gaps, of up to 0.3 eV, and an optical one of 0.75 eV. A zero can also be false where the real crystal has a lower symmetry."}, "notes": ["The calculation keeps the crystal's symmetry, so it could miss a gap that needs orbitals or charges to order, or atoms to pair."], "structure": {"cell": {"a": 6.311, "c": 6.216}, "sites": [["Sc", "2a", 0, 0, 0], ["Hf", "2c", "1/3", "2/3", 0], ["S", "6k", 0.0153, 0.3365, 0.25]], "relaxed_in": "r²SCAN", "starting_structure": "a calculated one from the Alexandria database"}, "values": {"band_gap_eV": 0.0}, "ground_state": {"method": "r²SCAN", "program": "dft", "energy_above_hull_meV_per_atom": 75, "band_gap_eV": 0.0, "band_gap_with_spin_orbit_eV": 0.0, "magnetic_order": "none"}, "run_times": {"this_property": ["HSE06 single point with band energies (10 atoms, 5×5×5 k-mesh, bands at 8 k-points): 1.8 min on 16 vCPUs (Intel Xeon)."]}}